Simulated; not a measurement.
{"material": "amorphous SiO₂/largely crystalline HfO₂ with an oxide layer of 75% Y and 25% P", "family": "dipole layers between amorphous silica and largely crystalline hafnia", "design": {"dopant": "P", "codopant": "Y", "share": 75}, "added_cations_1e14_per_cm2": {"P": 1.81, "Y": 5.44}, "method": "Learned potentials made this structure. NEP89 quenched the two films, and PET-MAD relaxed them, and then, with every mass set to 25 u, melted the middle of the stack at 5000 K, held it at 3200 K for 4.5 ps, cooled it to 1400 K in 9 ps and then to 100 K, and relaxed it. r²SCAN at 500 eV (PAW, Γ point, dipole correction) then relaxed it for up to 12 steps, towards 0.12 eV/Å. Atoms tagged 0 stayed where the potentials put them, and those tagged 2 moved as one body. The undoped stacks' and crystalline oxides' values were calculated beforehand in the DFT code, with the same PAW files. A threshold shift is the vacuum step of a blank, which is the same stack with a layer of HfO₂, less this stack's. In trials with P alone, no chain of bonds joined the silica to the hafnia in 3 of 16 cells. The shift of such a cell is that of two separate faces with the oxide between them, and not of a bonded gate stack.", "check_against_measurements": "This method missed its check: for six elements, differences between mean shifts were 0.32 V off, where 0.25 was allowed and predicting no change gives 0.44. That supports a large change's direction, and not its size. The other quantities are unchecked. No measured shift was compared for P. Measured with Y alone, in other stacks: −0.14 V for 0.1 nm of its oxide, and −0.22 V for 0.7 nm (Zheng et al., IEEE Transactions on Electron Devices, 2022).", "limits": "There is no silicon channel, gate metal or fixed charge, and the layer was put at the interface by hand. The potentials have no explicit long-range electrostatics. PET-MAD's energies favour large dipoles more than r²SCAN's do, so it probably exaggerates differences between layers. The slab's free faces can set its gap. The melt's height is fixed by an assumed volume for each oxide, which the added thickness mostly repeats.", "note": "This is one small glass. Its step scatters from glass to glass by 0.6 to 1.2 V, depending on the layer, so only the mean of many is a prediction. A state's shares are as the DFT code divides it among the atoms, and another division would give other shares.", "zero_of_the_shifts": "The blank only adds HfO₂ to HfO₂, which should shift nothing, yet its vacuum step lies 0.26 ± 0.05 V from that of the stack with no layer, for an unknown cause. So the zero of these shifts is unsure by about that much, and those from the blank were mostly more negative than the measured ones.", "threshold_shift_of_all_cells_V": {"mean": -0.339, "standard_error": 0.076, "cells": 128, "mean_from_the_stack_with_no_layer": -0.074}, "r2SCAN": {"vacuum_step_hafnia_less_silica_eV": -1.2, "slab_gap_eV": 4.524, "highest_filled_state_shares": {"O": 0.95, "Si": 0.0, "Hf": 0.05, "Y": 0.0, "P": 0.0}, "lowest_empty_state_shares": {"O": 0.39, "Si": 0.0, "Hf": 0.61, "Y": 0.0, "P": 0.0}, "threshold_shift_V": -0.293, "largest_force_left_eV_per_angstrom": 0.723, "dopants": {"P": {"effective_coordination_number": 3.94, "oxygen_bond_angstrom": 1.529, "share_of_its_oxygens_on_Si": 0.12, "share_of_its_oxygens_on_Hf": 0.5}, "Y": {"effective_coordination_number": 5.24, "oxygen_bond_angstrom": 2.252, "share_of_its_oxygens_on_Si": 0.46, "share_of_its_oxygens_on_Hf": 0.46}}, "Si_O_Si_bridges": 43, "oxygens_on_one_Si": 10, "O_O_bonds": 0}, "HSE06_on_that_structure": {"vacuum_step_hafnia_less_silica_eV": -1.313, "slab_gap_eV": 5.623}, "structure_from_the_learned_potentials": {"cell_angstrom": [10.5, 10.5, 30.0], "elements": "O Si Si O O Si Si O O Si O O Si O O O O O Si O O O O O O O O O Si O O Si O O O Si Si O O O Si O O O Si O O Si O O Si Si Si O Si O O O O Si O O Si Si Si O Si Si O O O O Hf Hf O Hf Hf O O O Hf Hf O O O O O O O O O O Hf O O O Hf Hf Hf O O O O O O Hf O Hf O O O O O O O O O Hf Hf Hf O O O Hf O O O Hf O O Hf Hf Hf O O Hf O O Hf O O Hf O Hf O O O O O O O O O Y Y O O O Y Y P Y O Y O P", "tags": "1000101111101001001100001010101011101111000010000101110001101010001001101211121122121222121222211212211122211212112222212111111212112122221111221111111111111111111111", "positions_angstrom": [[10.267, 0.204, 10.089], [2.773, 7.508, 6.376], [5.548, 6.995, 7.18], [3.584, 1.217, 8.121], [2.784, 1.182, 10.592], [3.217, 6.475, 8.887], [10.113, 5.253, 10.932], [3.009, 2.39, 12.957], [4.757, 10.096, 9.82], [4.845, 10.04, 13.301], [8.202, 2.347, 9.771], [2.497, 7.604, 7.976], [2.507, 1.085, 12.198], [8.548, 8.969, 6.218], [0.393, 4.509, 6.955], [9.795, 9.312, 12.22], [6.854, 7.806, 7.692], [10.115, 5.268, 9.318], [4.077, 1.057, 9.637], [4.938, 8.401, 13.558], [9.142, 8.653, 8.789], [6.147, 5.694, 6.419], [2.276, 0.732, 5.989], [8.913, 0.657, 7.756], [1.174, 5.118, 11.383], [10.33, 0.14, 5.611], [0.921, 0.853, 12.396], [8.212, 4.478, 7.662], [10.05, 0.376, 11.69], [4.796, 1.503, 5.839], [9.272, 4.054, 11.62], [2.027, 4.667, 6.909], [3.08, 6.791, 10.491], [8.326, 9.662, 18.892], [5.194, 2.162, 10.108], [0.05, 9.358, 9.209], [5.568, 3.736, 9.888], [3.351, 10.279, 12.733], [6.01, 10.33, 12.122], [1.358, 7.482, 12.511], [6.69, 4.342, 7.119], [7.545, 0.778, 5.495], [4.416, 7.71, 6.224], [2.776, 3.269, 6.499], [6.15, 9.713, 10.58], [5.593, 3.934, 8.262], [2.401, 5.958, 5.941], [9.656, 5.201, 7.77], [9.346, 6.672, 7.16], [8.832, 1.383, 12.066], [8.824, 0.057, 6.224], [2.214, 6.26, 11.859], [0.053, 7.994, 11.677], [0.734, 8.305, 10.217], [1.202, 10.078, 6.316], [2.55, 5.073, 8.397], [4.798, 6.534, 8.541], [9.571, 6.686, 11.535], [4.557, 4.547, 10.85], [6.364, 1.635, 6.252], [6.988, 4.279, 10.493], [6.475, 1.238, 7.834], [7.983, 3.089, 11.258], [3.366, 1.736, 6.606], [7.773, 1.135, 8.818], [0.888, 9.844, 7.907], [5.406, 7.254, 14.645], [8.456, 7.984, 7.484], [6.737, 3.186, 6.007], [3.382, 5.811, 12.835], [7.376, 10.44, 9.85], [1.851, 8.677, 5.723], [4.524, 3.243, 20.406], [4.736, 2.053, 24.079], [9.583, 1.395, 17.486], [6.582, 0.289, 18.616], [1.233, 8.578, 20.226], [2.985, 0.905, 24.503], [0.146, 3.603, 16.075], [3.098, 9.611, 20.816], [2.983, 9.971, 22.976], [6.488, 9.969, 22.974], [2.686, 4.335, 16.424], [4.736, 3.306, 22.497], [6.547, 7.046, 20.782], [6.488, 8.596, 24.444], [9.986, 8.595, 24.455], [8.247, 8.558, 22.492], [2.495, 7.494, 19.235], [2.983, 6.157, 24.504], [6.706, 1.995, 17.242], [4.736, 0.582, 22.688], [9.983, 4.716, 22.98], [8.235, 5.834, 22.684], [6.487, 0.904, 24.502], [2.854, 2.064, 20.3], [8.276, 8.272, 20.309], [4.735, 7.304, 24.076], [6.448, 5.682, 19.289], [1.227, 8.558, 22.492], [8.238, 3.308, 22.495], [3.147, 4.656, 20.837], [6.458, 4.222, 20.782], [5.143, 1.626, 19.382], [1.235, 0.585, 22.687], [2.982, 4.717, 22.982], [4.734, 5.831, 22.689], [8.452, 3.257, 20.43], [8.204, 4.268, 18.651], [6.487, 3.346, 24.45], [3.552, 1.485, 17.252], [8.238, 0.585, 22.684], [8.988, 8.098, 16.474], [10.095, 7.467, 19.47], [1.234, 3.307, 22.5], [2.981, 8.597, 24.444], [6.485, 6.156, 24.503], [8.238, 2.052, 24.078], [6.485, 4.718, 22.979], [9.803, 0.551, 19.238], [4.736, 8.556, 22.492], [6.889, 7.654, 15.27], [4.966, 6.911, 18.845], [4.924, 2.847, 16.957], [10.165, 2.118, 20.389], [1.252, 10.241, 18.998], [9.865, 4.664, 20.899], [8.237, 7.304, 24.075], [7.84, 1.501, 19.692], [9.981, 3.344, 24.454], [8.69, 3.002, 16.917], [3.226, 0.586, 19.006], [1.232, 7.305, 24.077], [4.896, 4.276, 18.468], [9.982, 6.152, 24.505], [9.986, 9.966, 22.978], [9.985, 0.901, 24.505], [1.233, 5.832, 22.689], [4.819, 8.391, 20.292], [8.465, 5.193, 16.275], [8.214, 9.741, 14.767], [9.36, 6.479, 17.58], [2.985, 3.346, 24.455], [1.234, 2.051, 24.082], [4.736, 9.696, 18.729], [5.443, 3.715, 15.196], [0.837, 5.638, 17.412], [9.917, 9.643, 20.891], [1.32, 3.3, 18.224], [6.305, 8.141, 10.701], [5.365, 0.514, 14.438], [4.367, 6.901, 15.781], [6.971, 3.043, 12.618], [7.41, 1.059, 13.828], [5.243, 6.567, 11.508], [8.192, 2.686, 15.051], [6.456, 9.627, 20.67], [5.892, 6.017, 13.605], [4.39, 3.864, 13.204], [1.234, 3.676, 20.323], [1.247, 4.139, 16.956], [7.446, 4.582, 14.437], [7.768, 6.99, 18.614], [3.333, 6.289, 17.586], [6.851, 9.575, 16.869], [7.743, 8.846, 15.886]]}, "structure_after_r2SCAN": {"cell_angstrom": [10.5, 10.5, 30.0], "elements": "O Si Si O O Si Si O O Si O O Si O O O O O Si O O O O O O O O O Si O O Si O O O Si Si O O O Si O O O Si O O Si O O Si Si Si O Si O O O O Si O O Si Si Si O Si Si O O O O Hf Hf O Hf Hf O O O Hf Hf O O O O O O O O O O Hf O O O Hf Hf Hf O O O O O O Hf O Hf O O O O O O O O O Hf Hf Hf O O O Hf O O O Hf O O Hf Hf Hf O O Hf O O Hf O O Hf O Hf O O O O O O O O O Y Y O O O Y Y P Y O Y O P", "tags": "1000101111101001001100001010101011101111000010000101110001101010001001101211121122121222121222211212211122211212112222212111111212112122221111221111111111111111111111", "positions_angstrom": [[10.4, 0.213, 10.077], [2.773, 7.508, 6.376], [5.548, 6.995, 7.18], [3.584, 1.217, 8.121], [2.913, 0.939, 10.625], [3.217, 6.475, 8.887], [10.176, 5.274, 10.928], [3.354, 2.247, 12.881], [4.874, 10.007, 9.724], [5.018, 9.936, 13.398], [8.223, 2.391, 9.715], [2.497, 7.604, 7.976], [2.712, 0.942, 12.246], [8.548, 8.969, 6.218], [0.393, 4.509, 6.955], [10.009, 9.31, 12.194], [6.854, 7.806, 7.692], [10.115, 5.268, 9.318], [4.15, 0.952, 9.604], [5.255, 8.308, 13.638], [9.142, 8.653, 8.789], [6.147, 5.694, 6.419], [2.276, 0.732, 5.989], [8.913, 0.657, 7.756], [1.23, 5.102, 11.39], [10.33, 0.14, 5.611], [1.105, 0.843, 12.43], [8.212, 4.478, 7.662], [10.246, 0.37, 11.688], [4.796, 1.503, 5.839], [9.235, 4.127, 11.613], [2.027, 4.667, 6.909], [3.13, 6.781, 10.477], [9.251, 8.906, 18.186], [5.262, 2.065, 10.068], [0.05, 9.358, 9.209], [5.497, 3.652, 9.86], [3.492, 10.128, 12.892], [6.047, 10.318, 12.13], [1.477, 7.458, 12.483], [6.69, 4.342, 7.119], [7.545, 0.778, 5.495], [4.416, 7.71, 6.224], [2.776, 3.269, 6.499], [6.223, 9.677, 10.594], [5.593, 3.934, 8.262], [2.401, 5.958, 5.941], [9.656, 5.201, 7.77], [9.346, 6.672, 7.16], [9.003, 1.315, 12.007], [8.824, 0.057, 6.224], [2.325, 6.222, 11.852], [0.184, 7.976, 11.649], [0.771, 8.254, 10.147], [1.202, 10.078, 6.316], [2.55, 5.073, 8.397], [4.798, 6.534, 8.541], [9.658, 6.696, 11.555], [4.421, 4.435, 10.723], [6.364, 1.635, 6.252], [6.9, 4.31, 10.466], [6.475, 1.238, 7.834], [7.97, 3.157, 11.148], [3.366, 1.736, 6.606], [7.773, 1.135, 8.818], [0.888, 9.844, 7.907], [5.818, 6.962, 14.372], [8.456, 7.984, 7.484], [6.737, 3.186, 6.007], [3.529, 5.808, 12.788], [7.433, 10.46, 9.88], [1.851, 8.677, 5.723], [5.436, 2.554, 19.798], [5.645, 1.308, 23.476], [10.416, 0.789, 16.811], [7.438, -0.479, 18.106], [2.147, 7.9, 19.678], [3.894, 0.16, 23.9], [0.939, 3.134, 15.702], [3.954, 8.985, 20.268], [3.892, 9.226, 22.372], [7.397, 9.224, 22.371], [3.352, 4.0, 15.444], [5.644, 2.561, 21.894], [7.431, 6.318, 20.217], [7.397, 7.851, 23.841], [10.895, 7.85, 23.852], [9.156, 7.813, 21.889], [3.671, 6.75, 19.044], [3.892, 5.412, 23.901], [7.586, 1.13, 16.512], [5.645, -0.163, 22.085], [10.892, 3.97, 22.377], [9.144, 5.089, 22.081], [7.396, 0.159, 23.899], [3.756, 1.388, 19.733], [9.138, 7.61, 19.73], [5.644, 6.559, 23.473], [7.426, 4.958, 18.718], [2.136, 7.813, 21.889], [9.147, 2.563, 21.892], [4.072, 3.948, 20.234], [7.369, 3.49, 20.216], [6.026, 0.984, 18.625], [2.144, -0.16, 22.084], [3.891, 3.972, 22.379], [5.643, 5.086, 22.086], [9.354, 2.474, 19.833], [8.895, 3.388, 18.077], [7.396, 2.601, 23.847], [4.093, 0.956, 16.842], [9.147, -0.16, 22.08], [9.631, 7.801, 15.61], [11.18, 6.926, 18.674], [2.143, 2.562, 21.897], [3.89, 7.852, 23.84], [7.394, 5.411, 23.899], [9.147, 1.307, 23.474], [7.394, 3.973, 22.376], [10.7, -0.174, 18.48], [5.646, 7.811, 21.889], [7.472, 7.122, 14.679], [6.021, 6.229, 18.18], [5.765, 1.942, 16.454], [11.122, 1.431, 19.564], [2.149, 9.506, 18.365], [10.756, 3.903, 20.283], [9.146, 6.559, 23.472], [8.761, 0.695, 19.153], [10.89, 2.599, 23.85], [9.534, 2.479, 16.338], [4.058, -0.121, 18.471], [2.141, 6.56, 23.473], [5.754, 3.552, 17.917], [10.891, 5.407, 23.901], [10.895, 9.221, 22.374], [10.894, 0.156, 23.902], [2.142, 5.087, 22.085], [5.616, 7.583, 19.689], [9.26, 4.86, 15.865], [8.322, 9.485, 14.241], [10.264, 6.313, 16.805], [3.894, 2.602, 23.852], [2.144, 1.306, 23.479], [5.561, 9.001, 18.246], [6.138, 3.343, 15.027], [1.595, 5.511, 16.296], [10.815, 8.944, 20.278], [2.449, 3.667, 17.642], [6.378, 8.111, 10.729], [5.572, 0.428, 14.543], [4.977, 6.439, 15.588], [7.071, 2.915, 12.492], [7.6, 1.008, 13.703], [5.392, 6.34, 11.266], [8.859, 2.562, 14.537], [7.412, 8.884, 20.044], [6.103, 5.739, 13.269], [4.495, 3.877, 13.445], [2.154, 2.979, 19.678], [2.036, 4.011, 16.211], [7.912, 4.444, 14.144], [8.86, 6.214, 18.188], [4.256, 5.416, 17.335], [7.4, 8.803, 16.448], [8.242, 8.394, 15.259]]}, "run_times": ["melt and quench of 2 cells with the learned potential PET-MAD, 64 runs (166 atoms): 2,109 to 5,119 s each on 4 vCPUs (AMD EPYC, Intel Xeon).", "r²SCAN relaxation, 128 runs (166 atoms): 110 to 1,414 s each on 16 vCPUs (AMD EPYC, Intel Xeon).", "HSE06 single point, 4 runs (166 atoms): 738 to 1,141 s each on 16 vCPUs (Intel Xeon)."]}